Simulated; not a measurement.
{"formula": "LiAlSiO4", "space_group": "R3", "property": "band gap", "method": {"name": "HSE06, without phonons or spin–orbit coupling, but for the values that name the coupling", "program": "dft"}, "notes": ["HSE06's band edges were sought on its k-mesh, at points where the ground state's bands lie at or near their edges, and where its own levels pointed to a narrower gap. So a place that symmetry doesn't fix is usually taken from those bands, and is only rough.", "Coordinates of k are in the reciprocal axes of the conventional cell."], "values": {"band_gap_eV": 7.03, "gap_type": "indirect", "valence_top_at": "near k = (0, 0, 0.51)", "conduction_bottom_at": "Γ", "least_direct_gap_eV": 7.14, "least_direct_gap_at": "Γ", "band_gap_with_spin_orbit_eV": 7.03}, "structure": {"cell": {"a": 13.473, "c": 8.986}, "sites": [["Li", "9b", 0.0168, 0.2061, 0], ["Li", "9b", 0.1438, 0.6869, 0.164], ["Al", "9b", 0.0177, 0.2147, 0.3317], ["Al", "9b", 0.1362, 0.6783, 0.4983], ["Si", "9b", 0.0111, 0.2091, 0.6662], ["Si", "9b", 0.1365, 0.6829, 0.8327], ["O", "9b", 0.0107, 0.3417, 0.3321], ["O", "9b", 0.0116, 0.6745, 0.8329], ["O", "9b", 0.0673, 0.2009, 0.5085], ["O", "9b", 0.0865, 0.2098, 0.807], ["O", "9b", 0.1036, 0.216, 0.1848], ["O", "9b", 0.1996, 0.7335, 0.6727], ["O", "9b", 0.2138, 0.7623, 0.9708], ["O", "9b", 0.2156, 0.1173, 0.683]], "relaxed_in": "r²SCAN", "starting_structure": "a measured one from the Crystallography Open Database"}, "ground_state": {"method": "r²SCAN", "program": "dft", "energy_above_hull_meV_per_atom": 0, "band_gap_eV": 5.88, "magnetic_order": "none"}, "notes_on_the_results": {"notes": ["Spin–orbit coupling doesn't change the gap in r²SCAN on this structure, and so is taken not to change HSE06's."], "on_the_method": {"known_error": "In our tests on 19 crystals other than halides to which it gave over 6 eV, HSE06 missed the measured gap, mostly an edge of absorption, by 0.65 eV on average, and was usually too narrow."}}, "run_times": {"this_property": ["HSE06 single point with band energies (42 atoms, 3×3×3 k-mesh, bands at 4 k-points): 84 s on 16 vCPUs (AMD EPYC).", "r²SCAN+SOC single point with band energies (42 atoms, 3×3×3 k-mesh, with a search for the band edges over many further k-points): 84 s on 16 vCPUs (AMD EPYC).", "Together these used 45 vCPU-minutes.", "Of these, the runs added for a study of the band edges with spin–orbit coupling (methods run: r²SCAN+SOC) used 22 vCPU-minutes.", "A calculation may also rest on runs that weren't added for it."]}}